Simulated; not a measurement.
{"formula": "V2FeSi", "space_group": "Ama2", "property": "magnetic moments under pressure", "method": {"name": "r²SCAN, from cells of slightly less and more volume with the shape and atoms relaxed, at 0 K", "program": "dft", "known_error": "In our tests of r²SCAN on three strongly magnetic metals, the net moment's fall with pressure was within 12% of the measured one in two of them, but three times too small in YFe₂, and in 29 crystals whose d ln m/d ln V was 1 or more, another meta-GGA found no magnetic order in half, and typically differed by a factor of two in the rest."}, "notes": ["The remaining notes are on the crystal's structure and ground state.", "r²SCAN puts the magnetic metals Cr, Fe and Co too low in energy beside many of their compounds, so one that has been made can seem unstable, most of all where that element is among its competing phases.", "r²SCAN can give a metal moments that are too large, or that the real one lacks, and can choose the wrong order."], "structure": {"cell": {"a": 4.54, "b": 6.512, "c": 6.523}, "sites": [["V", "4a", 0, 0, 0], ["V", "4b", 0.25, 0.1187, 0.3739], ["Fe", "4b", 0.25, 0.3714, 0.1185], ["Si", "4b", 0.25, 0.2447, 0.7457]], "relaxed_in": "r²SCAN", "starting_structure": "a calculated one from the Materials Project"}, "values": {"log_moment_slope_with_log_volume": 4.24, "hydrostatic_bulk_modulus_GPa": 177}, "ground_state": {"method": "r²SCAN", "program": "dft", "energy_above_hull_meV_per_atom": 49, "magnetic_order": "antiferromagnetic"}, "notes_on_the_results": {"notes": ["With 2% less and more volume (steps of 0.02 in ln V), and the shape and atoms relaxed, in the same magnetic order, the pressure changes by +3.69 and −3.39 GPa, which is a bulk modulus of 177 GPa. Each 1% of volume changes a by 0.37%, b by 0.32% and c by 0.31%.", "The integral of the spin density's size, which is 0.59 μB per atom, changes by −8.81% when squeezed and by +8.17% when stretched, so d ln m/d ln V is 4.24."]}, "run_times": {"this_property": ["r²SCAN relaxation in a fixed cell, 6 runs (16 atoms, 480 k-points, spin-polarised): from 39 s (3 steps) to 62 s (4 steps) on 16 vCPUs (AMD EPYC), summing to 5.0 min."]}}